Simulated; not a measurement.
{"formula": "YCoPdSi2", "space_group": "I-4m2", "property": "magnetocrystalline anisotropy and orbital moments", "method": {"name": "r²SCAN with spin–orbit coupling, in the projected form, by second variation, summed by tetrahedra", "program": "dft", "known_error": "On 20 ferromagnetic metals in our tests, given their measured structures and orders, it had the measured easy direction for 16 and the anisotropy constant within a factor of two for 10, but another order can reverse its sign. r²SCAN has no unique form for spins that can tilt. On 60 random magnets with small cells, in the DFT code but with smearing, older PAW data and coarser k-meshes, the spin–orbit part in its multicollinear form, which we trust less, differed from the projected form's by a median of 21%, and had the other sign for 6. In the projected form, second variation came within 10% of self-consistent runs for 56 of the 58 of those that had both."}, "notes": ["The anisotropy is for 0 K, and includes the dipolar energy. We haven't tested the orbital moments against measurements.", "The remaining notes are on the crystal's structure and ground state.", "r²SCAN puts the magnetic metals Cr, Fe and Co too low in energy beside many of their compounds, so one that has been made can seem unstable, most of all where that element is among its competing phases.", "r²SCAN can give a metal moments that are too large, or that the real one lacks, and can choose the wrong order."], "values": {"anisotropy_constant_MJ_per_m3": 0.22, "anisotropy_energy_meV_per_magnetic_atom": 0.11, "easy_axis": "c", "hard_axis": "[110]", "direction_is_clear_of_the_k_point_error": true, "orbital_moments_μB": {"spins along c": {"Co": 0.057}, "spins along [1 −1 0]": {"Co": 0.054}}}, "structure": {"cell": {"a": 4.032, "c": 9.833}, "sites": [["Y", "2a", 0, 0, 0], ["Co", "2c", 0, 0.5, 0.25], ["Pd", "2d", 0, 0.5, 0.75], ["Si", "4e", 0, 0, 0.3779]], "relaxed_in": "r²SCAN", "starting_structure": "a calculated one from the Open Quantum Materials Database"}, "ground_state": {"method": "r²SCAN", "program": "dft", "energy_above_hull_meV_per_atom": 25, "magnetic_order": "antiferromagnetic"}, "notes_on_the_results": {"notes": ["In the calculated order, spins are opposed in all of the Co–Co pairs at 4.03 Å and in half at 5.68 Å. The real crystal's pattern can be another.", "Spin–orbit coupling is added to the collinear state by second variation. In r²SCAN the spin moments within atomic spheres are Co ±1.38 μB.", "The easiest direction is c. Spins along [1 −1 0] cost 0.108 meV per magnetic atom more, and along [110], the hardest, 0.141. The barrier between the first two is K = 0.216 MJ/m³, to within about 0.007 from the k-points and how they are summed. The order has less symmetry than the crystal, and this is for the domain whose spins are reversed by the shortest step along [1 −1 1] and kept by that along [111].", "In meV per magnetic atom, the energy along [1 −1 0] less that along c is made of +0.099 from spin–orbit coupling in second variation with smearing, +0.007 from removing the smearing and +0.002 from the dipolar fields between the atoms (without a sample's shape). Half the change in each element's spin–orbit energy is Y +0.015, Co +0.011, Pd +0.077, Si −0.003. That splits what two elements cause together equally between them, and would add up to the first part if second order were exact.", "Orbital moments are means over a site's atoms, projected on orthogonalised (Löwdin) atomic orbitals, in second variation, and positive where parallel to the atom's spin.", "The dipolar part is summed over the spin density of the run without spin–orbit coupling. It leaves out each atom's field on itself, taking an atom to be all the points that lie nearest to it. With touching spheres as the atoms, it would be +0.001 meV per magnetic atom, in place of +0.002.", "In its projected form, r²SCAN sees the spin density only along the direction that is being tested, so a tilt of the spins away from that direction has no exchange field.", "The finest k-mesh has 2,048 points. The directions' energies are summed on it by tetrahedra, which have no smearing but converge more slowly with the k-mesh. The density, the spin and orbital moments and the elements' shares have a Gaussian smearing of 0.1 eV. The PAW data and the cutoff, of 561 eV, are the defaults of the DFT code."]}, "run_times": {"this_property": ["r²SCAN single point (10 atoms, 256 k-points, spin-polarised): 88 s on 4 vCPUs (Intel Xeon).", "NumPy and SciPy, dipolar sum over the spin density: 11 s on 4 vCPUs (Intel Xeon).", "r²SCAN single point with force-theorem magnetic anisotropy, continued from the converged state, 2 runs (10 atoms, 256 k-points, spin-polarised): 2.5 min and 11 min (2,048-point k-mesh for the non-self-consistent bands) on 4 vCPUs (Intel Xeon).", "Together these used 59 vCPU-minutes."]}}